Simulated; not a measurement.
{"formula": "BaCu3Ga2", "space_group": "Cmcm", "property": "electric field gradients and quadrupole couplings", "method": {"name": "r²SCAN", "program": "dft", "known_error": "In our tests on 74 crystals, 83 quadrupole couplings of various elements lay typically 10% from the measured ones, and within 25% four times in five, though small ones can be far off."}, "notes": ["The gradients are for atoms at rest. Vzz is the tensor's principal value of largest size. A coupling is the size of eQVzz/h, for the isotope's tabulated quadrupole moment Q (Stone, IAEA, INDC(NDS)-0833, 2021). A site's number counts its element's sites in the structure's order."], "caution": "Some of these results are doubtful; see the notes after them.", "structure": {"cell": {"a": 10.485, "b": 7.993, "c": 5.266}, "sites": [["Ba", "4c", 0, 0.1679, 0.25], ["Cu", "4c", 0, 0.578, 0.25], ["Cu", "8g", 0.1999, 0.7703, 0.25], ["Ga", "8e", 0.302, 0, 0]], "relaxed_in": "r²SCAN", "starting_structure": "a calculated one from the Alexandria database"}, "values": {"sites": {"Ba": {"Vzz_1e21_V_per_m2": -9.84, "asymmetry": 0.25, "isotope": "137Ba", "quadrupole_coupling_size_MHz": 56.1, "highest_NQR_line_MHz": 28.4}, "Cu1": {"Vzz_1e21_V_per_m2": 2.41, "asymmetry": 0.53, "Vzz_axis": "along b", "isotope": "63Cu", "quadrupole_coupling_size_MHz": 12.8, "highest_NQR_line_MHz": 6.7}, "Cu2": {"Vzz_1e21_V_per_m2": 3.92, "asymmetry": 0.45, "Vzz_axis": "at 90° to its shortest bond (to Ga)", "isotope": "63Cu", "quadrupole_coupling_size_MHz": 20.9, "highest_NQR_line_MHz": 10.8}, "Ga": {"Vzz_1e21_V_per_m2": 3.52, "asymmetry": 0.9, "isotope": "69Ga", "quadrupole_coupling_size_MHz": 14.6, "highest_NQR_line_MHz": 8.22}}}, "ground_state": {"method": "r²SCAN", "program": "dft", "energy_above_hull_meV_per_atom": 42, "magnetic_order": "none"}, "notes_on_the_results": {"notes": ["By Löwdin's projections, Cu1's d orbitals hold 9.73 electrons, and dxy + dx²−y² − (dxz + dyz)/2 − dz² is −0.06, with z along the axis of Vzz; Cu2's d orbitals hold 9.73 electrons, and dxy + dx²−y² − (dxz + dyz)/2 − dz² is −0.06, with z along the axis of Vzz. These counts move charge from anions to cations, so they compare only between sites with like neighbours, and to about 0.03 electron. A positive imbalance makes Vzz more positive, but uneven p orbitals, which aren't counted, often outweigh it.", "At Ba and Ga, a coarser mesh of k-points may change the gradient by up to a quarter, or by 0.04 × 10²¹ V/m² where it is small.", "Where the asymmetry is near 1, Vzz's sign and axis say little."]}, "run_times": {"this_property": ["r²SCAN single point with electric field gradients, 2 runs (12 atoms): 13 s (420 k-points) and 26 s (864 k-points) on 16 vCPUs (AMD EPYC).", "r²SCAN single point (12 atoms, 420 k-points): 22 s on 16 vCPUs (AMD EPYC).", "Together these used 16 vCPU-minutes."]}}